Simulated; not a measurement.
{"material": "amorphous Si₉₃Ba₇ oxynitride with 40% N", "nominal_atomic_percent": {"Ba": 2.68, "N": 24.66, "O": 37.0, "Si": 35.65}, "how_its_cells_were_made": "The learned potential PET-MAD-S 1.6 cooled 6 melts of about 100 atoms (starting temperature 3900 to 4200 K) at 85 to 93 K/ps, with its pressure corrected to DFT's, to 45% of their starting temperature, and then to 300 K in a few ps. VASP, in r²SCAN+rVV10 without spin, then relaxed each glass's atoms and volume at 0 K. Springs kept the hot anions from pairing. So fast a quench leaves more disorder than a real glass has, and the composition may really crystallise or unmix.", "cell": "Number 5 of 6. One cell's values scatter about the glass's.", "atoms_in_the_cell": {"Ba": 2, "N": 24, "O": 36, "Si": 35}, "structure": {"method": "A learned potential's quench, last relaxed in r²SCAN+rVV10 by our DFT code.", "cubic_cell_side_angstrom": 10.777, "positions_angstrom": {"Ba": [[1.66, 3.83, 8.68], [5.51, 6.06, 9.33]], "N": [[6.97, 0.39, 3.72], [0.71, 1.22, 7.4], [3.67, 5.98, 0.42], [9.14, 6.19, 1.65], [0.84, 6.92, 5.19], [3.19, 7.69, 5.84], [0.82, 4.78, 3.26], [8.86, 0.29, 1.52], [9.85, 7.17, 9.7], [1.95, 0.99, 4.77], [3.27, 5.1, 4.94], [1.4, 9.71, 6.62], [6.04, 10.07, 1.51], [9.93, 8.47, 1.41], [10.28, 3.33, 5.66], [2.68, 7.06, 3.04], [8.84, 1.69, 7.58], [10.33, 5.18, 7.73], [7.96, 10.11, 6.37], [9.84, 0.71, 5.08], [5.95, 1.88, 7.64], [5.2, 8.12, 3.98], [7.31, 10.66, 9.03], [6.48, 1.98, 1.89]], "O": [[1.74, 9.97, 9.2], [7.49, 1.97, 5.45], [0.23, 2.23, 3.22], [4.93, 3.67, 0.21], [0.31, 10.31, 2.99], [5.88, 5.5, 3.96], [3.27, 1.14, 7.27], [2.08, 8.26, 0.51], [3.4, 5.5, 7.76], [0.83, 6.09, 0.79], [9.88, 10.01, 8.4], [5.34, 3.01, 4.37], [2.13, 3.81, 0.83], [9.38, 7.89, 3.95], [5.31, 8.95, 9.86], [1.08, 7.44, 7.81], [7.85, 4.09, 6.98], [7.03, 8.19, 7.94], [8.98, 3.88, 3.21], [3.08, 9.65, 3.79], [10.22, 3.9, 0.98], [7.42, 4.33, 0.99], [7.24, 7.9, 2.43], [4.63, 0.49, 5.32], [9.16, 5.59, 5.24], [9.45, 7.74, 6.66], [5.14, 10.05, 7.52], [3.34, 10.44, 0.5], [7.05, 2.55, 10.02], [4.0, 4.2, 2.56], [4.51, 8.18, 1.46], [5.14, 0.77, 10.11], [7.33, 7.54, 5.37], [4.24, 1.14, 2.99], [5.34, 6.34, 6.28], [0.63, 10.58, 0.54]], "Si": [[10.15, 1.78, 6.43], [8.87, 4.54, 1.72], [1.61, 8.01, 6.37], [5.97, 6.87, 4.85], [5.75, 1.71, 3.42], [3.5, 8.14, 4.16], [7.43, 2.52, 6.95], [9.93, 7.01, 5.17], [6.19, 9.45, 8.59], [10.44, 3.58, 3.91], [10.21, 10.15, 1.57], [10.45, 6.73, 8.28], [1.97, 0.58, 6.41], [7.91, 8.43, 6.55], [3.11, 7.27, 1.33], [6.38, 1.31, 9.25], [1.86, 5.92, 4.07], [9.4, 4.58, 6.51], [3.69, 4.45, 1.0], [0.83, 4.62, 1.49], [0.37, 0.79, 3.95], [1.93, 9.8, 0.03], [0.65, 10.3, 8.07], [4.91, 10.16, 0.24], [5.79, 8.61, 2.4], [8.09, 0.49, 5.0], [6.43, 3.09, 0.66], [4.81, 0.74, 6.91], [8.84, 7.65, 2.43], [4.61, 4.44, 4.01], [3.72, 6.08, 6.31], [3.45, 0.39, 4.16], [8.56, 0.04, 7.89], [10.22, 7.03, 0.51], [7.33, 0.4, 2.0]]}}, "density": {"method": "The volume that VASP's r²SCAN+rVV10 gave after the learned potential's quench.", "known_error": "It was 4% from the measured density (root mean square) in 45 oxide glasses and dense films.", "g_per_cm3": 2.88}, "thermal_conductivity": {"method": "Calculated by the harmonic theory of Allen and Feldman, in r²SCAN+rVV10 without spin, by our plane-wave PAW DFT code. That relaxed the cell's atoms again at its volume, to 0.003 eV/Å, and found its force constants by perturbation theory, at 500 eV and Γ. They were interpolated to 4×4×4 wavevectors, with the long-ranged forces of the Born charges. A mode's diffusivity sums its couplings to the others by the heat flux, and we gave that sum's delta function a Gaussian's standard deviation of 1.7 meV, which is four spacings of the lower half of the modes. The modes have Bose–Einstein statistics, and the structure is frozen at every temperature. Anharmonicity, the long free paths of sound waves, any electrons' heat and a film's interfaces are left out.", "known_error": "It usually reads low, and it failed its check on films. For about 55 bulk oxide glasses at room temperature, it gave a median 0.8 of the measured value, and 0.65 to 1.1 for eight in ten. About a quarter of those were measured as diffusivities, which we multiplied by our own heat capacities. For 19 oxide and nitride films the median was 0.8 too, but that range was 0.5 to 1.6, and it predicted the changes between one laboratory's films no better than assuming none. In–Zn and In–Ga–Zn oxides read 0.45 to 0.75, and no oxide of Hf or Zr could be checked. Other temperatures are nearly unchecked, and the cold values can be much lower still, as Si₃N₄'s was at 100 K.", "at_300_k_w_per_m_k": 0.961, "along_x_y_and_z_at_300_k_w_per_m_k": [1.11, 0.913, 0.859], "by_temperature_w_per_m_k": {"100 K": 0.387, "150 K": 0.596, "200 K": 0.752, "250 K": 0.87, "300 K": 0.961, "400 K": 1.09, "500 K": 1.16, "600 K": 1.21}}, "dielectric_response": {"method": "Perturbation theory in r²SCAN+rVV10 by our DFT code, on a shifted 2×2×2 mesh, with the ions' part from the harmonic modes at Γ. One soft mode can dominate that part in a cell.", "known_error": "These weren't themselves checked against measurements. In 356 oxide cells both constants were a median 2% above those of a method in VASP, whose static constant erred by about 25% against measured oxides. That one was 1.6 to 1.8 times too high for five of nine films with much La or Zr, and only 0.4 to 0.6 of the four highest measured constants, those of Nb₂O₅, SrTa₂O₆, LaLuO₃ and a bismuth borate.", "electronic_dielectric_constant": 2.93, "static_dielectric_constant": 7.16, "mean_born_charges_e": {"Ba": 2.69, "N": -2.14, "O": -1.81, "Si": 3.18}}, "run_times": ["r²SCAN+rVV10 relaxation, perturbation theory with a field and Allen–Feldman sums in our DFT code (97 atoms): 350 s on 16 vCPUs (AMD EPYC)."]}